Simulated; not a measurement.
{"formula": "HfS2", "space_group": "P-3m1", "property": "a dopant's or impurity's charge states, levels and formation energy", "of": {"defect": "Na on Hf's site"}, "series": ["Guests on Hf's site in HfS2 (P-3m1)", "Na on Hf's site in different crystals"], "results": {"r²SCAN+rVV10": {"method": {"name": "r²SCAN+rVV10 supercell at one k-point, searched from several starting structures in PBEsol, corrected for its size, and set against HSE06's band edges, with the energies of the states that are stable or nearly so from a larger supercell of 108 atoms at four k-points", "program": "VASP 6.6.1 for the supercells and the alignment of the band edges, and our DFT code for the host's permittivities, gap in HSE06 and competing phases, with our own scripts for the search, the relaxations and the size correction", "known_error": "As it's run here, against 16 measured levels of s and p elements on a site (12 in Si or Ge), this method was 0.09 eV off on average, or 7% of the gap (34% at worst), where guessing mid-gap is 31% off. That passed our mark. It gave no value for 2 more. The tests of the method as it's run here weren't blind: the calculation, and our rules for which values count, were refined after results on those cases had been seen, though nothing was fitted to them. Localised holes have come out as much as 0.8 eV too deep, which for Zn in Ga₂O₃ was 108% of the measured depth. Formation energies were checked only for 8 interstitial 3d metals in Si, and were 0.43 eV (16%) from measured ones on average, and mostly too low.", "formation_energies": "They are VASP's, all lowered by 0.09 eV, which is our DFT code's difference from it on single points at a charge of −3, each with its own elements. That is because VASP's PAW files here are lighter."}, "values": {"host_band_gap_in_HSE06_eV": 1.85, "stable_charges": [1, -2, -3], "further_charges_may_be_stable": true, "transition_levels": [{"charges": "+1/-2", "rests_on": "the carrier's orbital in the distorted cell without it, which avoids self-interaction", "above_valence_band_eV": 0.39, "below_conduction_band_eV": 1.47}, {"charges": "-2/-3", "rests_on": "the carrier's orbital in the distorted cell without it, which avoids self-interaction", "above_valence_band_eV": 0.53, "below_conduction_band_eV": 1.32, "kind": "hole localised at the defect"}], "formation_energy_with_fermi_level_at_valence_band_top_eV": {"+1": 3.4, "-1": 4.34, "-2": 4.55, "-3": 5.08}, "formation_energy_with_fermi_level_in_mid_gap_eV": 2.3, "growth_for_these_energies": {"favours_the_defect": "most", "chemical_potentials_from_elements_at_0_K_eV": {"Na": -2.39, "Hf": -5.1}, "in_equilibrium_with": ["solid HfS₃ from the Materials Project", "solid Na₂HfS₃ (structure by analogy)"]}, "unpaired_electrons": {"+1": 0, "-2": 1, "-3": 0}}, "bader_charges": {"method": "Bader's partition of r²SCAN+rVV10's density in our DFT code, on VASP's structures and spins, in units of e. They are usually much smaller than formal charges.", "by_the_cell's_charge": {"+1": {"guest": 0.87, "atom_that_it_replaces": 2.25, "nearest_neighbours": [{"element": "S", "count": 7, "mean_charge": -0.98}]}, "−3": {"guest": 0.83, "atom_that_it_replaces": 2.25, "nearest_neighbours": [{"element": "S", "count": 6, "mean_charge": -1.16}]}}}, "second_code": {"method": "Our DFT code repeated the stable states in r²SCAN+rVV10 as single points on VASP's structures and spins, with its own PAW files and its own energies of the elements. It then searched each for a lower electronic state, with the spin free and the atoms held. The structures, the band edges, any change in a larger supercell and any hydrogen-like estimate are taken from the first calculation, so those aren't checked. For a localised carrier only the closed shell at its structure was repeated, since its energy is taken from that.", "levels_above_valence_band": {"(−2/−3)": {"VASP_eV": 0.53, "dft_eV": 0.51, "difference_as_percent_of_the_gap": -1.1}}, "formation_energy_from_the_elements_in_mid_gap": {"VASP_eV": 5.11, "dft_eV": 5.02, "difference_as_percent": -1.7}, "search_by_charge": {"+1": "It found no state more than 0.05 eV lower.", "−3": "It found no state more than 0.05 eV lower."}}}, "HSE06": {"method": {"name": "HSE06 supercell at one k-point, with the atoms relaxed from where r²SCAN+rVV10 left them after a search in PBEsol, and corrected for its size, with r²SCAN+rVV10's changes of energy in a larger supercell of 108 atoms at four k-points", "program": "Our DFT code, after the semilocal runs in VASP 6.6.1, with our own scripts for the search, the relaxations and the size correction", "known_error": "As it's run here, against 18 measured levels of s and p elements on a site (13 in Si or Ge), this method was 0.08 eV off on average, or 9% of the gap (36% at worst), and mostly too high, where guessing mid-gap is 32% off. That passed our mark. The tests of the method as it's run here weren't blind: the calculation, and our rules for which values count, were refined after results on those cases had been seen, though nothing was fitted to them. It usually binds a localised hole less deeply than the study in r²SCAN does."}, "values": {"host_band_gap_eV": 1.86, "stable_charges": [1, -3], "further_charges_may_be_stable": true, "transition_levels": [{"charges": "+1/-3", "above_valence_band_eV": 0.55, "below_conduction_band_eV": 1.31}]}}, "DD-RSH-CAM": {"method": {"name": "DD-RSH-CAM supercell at one k-point, with the atoms relaxed from where r²SCAN+rVV10 left them after a search in PBEsol, and corrected for its size, with r²SCAN+rVV10's changes of energy in a larger supercell of 108 atoms at four k-points", "program": "Our DFT code, after the semilocal runs in VASP 6.6.1, with our own scripts for the search, the relaxations and the size correction", "known_error": "As it's run here, against 16 measured levels of s and p elements on a site (13 in Si or Ge), this method was 0.10 eV off on average, or 10% of the gap (42% at worst), and mostly too high, where guessing mid-gap is 31% off. That passed our mark. It gave no value for 2 more. The tests of the method as it's run here weren't blind: the calculation, and our rules for which values count, were refined after results on those cases had been seen, though nothing was fitted to them. Localised holes have come out over 1 eV too deep, which for Li in MgO is over 150% of the measured depth."}, "values": {"host_band_gap_eV": 2.07, "stable_charges": [1, -3], "further_charges_may_be_stable": true, "transition_levels": [{"charges": "+1/-3", "above_valence_band_eV": 0.68, "below_conduction_band_eV": 1.38}]}}}, "formation_energy_from_the_elements_in_mid_gap": {"about": "The guest comes from its element at 0 K, and any atom that it replaces returns to its own, so no compound limits their chemical potentials. The Fermi level is in the middle of HSE06's gap, and each method has its own lowest charge there. The elements have r²SCAN's structures and magnetic orders in each method, but for weak moments and moves worth under 0.05 eV, and any change that r²SCAN found in a larger supercell is added in each. Unless it's noted otherwise, the r²SCAN and rev-vdW-DF2 values are VASP's, shifted by our DFT code's difference from it on single points in r²SCAN. The HSE06 value comes from the same code and supercells as its levels, with no dispersion forces. The rev-vdW-DF2 value comes from single points in VASP on r²SCAN's structures and spins, at each charge within 0.5 eV of the lowest in r²SCAN. HSE06's and rev-vdW-DF2's formation energies haven't been checked against measurements. HSE06's value rests on elemental Hf, and a hybrid is poorly suited to a metal with partly filled d bands.", "r²SCAN+rVV10": {"program": "VASP, shifted towards our DFT code", "charge": -3, "energy_eV": 5.02}, "HSE06": {"program": "our DFT code", "charge": -3, "energy_eV": 5.54, "by_charge_with_fermi_level_at_valence_band_top_eV": {"+1": 6.13, "−3": 8.34}}, "rev-vdW-DF2": {"program": "VASP, shifted towards our DFT code", "charge": -3, "energy_eV": 4.56}, "agreement": {"on_the_sign": "they agree", "spread_eV": 0.98, "spread_as_percent_of_the_mean_size": 19}}, "explaining_quantities": {"about": "These are for the first supercell, and the charges that came out stable, except those whose energy is only an estimate. Each functional relaxes from the last one's structure, and stops once it's predicted to gain under 8 meV more (16 in r²SCAN, after its first step), so distances may be a few hundredths of an Å off its own minimum, or still the last one's. One k-point can split bonds that should be equal, by as much as 6% for a soft centre in a narrow gap, and so a splitting of that size doesn't show a real distortion. A guest's move off its site may be false too. Orbitals are Kohn–Sham ones at the supercell's one k-point, which misses the band edges, and count from that functional's own valence-band top with no correction for the cell's charge, so they aren't transition levels. The nearest atoms needn't all be bonded.", "host_band_edges_on_r²SCAN+rVV10's_structure_with_the_mean_potentials_aligned": {"r²SCAN+rVV10": {"valence_band_top_eV": 0.0, "conduction_band_bottom_eV": 1.35}, "HSE06": {"valence_band_top_eV": -0.3, "conduction_band_bottom_eV": 1.55}}, "host_static_permittivity_in_r²SCAN_principal_values": [5.4, 35.5, 35.5], "r²SCAN+rVV10": {"moments_and_shares": "within VASP's atomic spheres", "nearest_atoms_of_the_replaced_atom_Å": {"S": [2.54, 2.54, 2.54, 2.54, 2.54, 2.54]}, "by_charge": {"+1": {"nearest_atoms_Å": {"S": [2.69, 2.74, 2.86, 2.87, 2.92, 3.02, 3.25]}, "guest_off_its_site_Å": 2.44, "largest_move_of_a_host_atom_Å": 2.06, "the_cell's_moment_μB": 0, "highest_filled_orbital": {"eV": -0.18, "percent_on_the_guest": 0}, "lowest_empty_orbital": {"eV": 1.6, "percent_on_the_guest": 0}}, "-2": {"nearest_atoms_Å": {"S": [2.68, 2.69, 2.69, 2.71, 2.7, 2.77]}, "guest_off_its_site_Å": 0.04, "largest_move_of_a_host_atom_Å": 0.24, "percent_of_the_trapped_carrier_on_the_guest": 0}, "-3": {"nearest_atoms_Å": {"S": [2.69, 2.7, 2.7, 2.7, 2.7, 2.71]}, "guest_off_its_site_Å": 0.01, "largest_move_of_a_host_atom_Å": 0.17, "the_cell's_moment_μB": 0, "highest_filled_orbital": {"eV": 0.6, "percent_on_the_guest": 0}, "lowest_empty_orbital": {"eV": 1.28, "percent_on_the_guest": 0}}}}, "HSE06": {"moments_and_shares": "Hirshfeld's and Voronoi's, in our DFT code", "nearest_atoms_of_the_replaced_atom_Å": {"S": [2.54, 2.54, 2.54, 2.54, 2.54, 2.54]}, "by_charge": {"+1": {"nearest_atoms_Å": {"S": [2.69, 2.73, 2.86, 2.88, 2.92, 3.01, 3.27]}, "guest_off_its_site_Å": 2.43, "largest_move_of_a_host_atom_Å": 2.07, "the_cell's_moment_μB": 0, "highest_filled_orbital": {"eV": -0.2, "percent_on_the_guest": 0}, "lowest_empty_orbital": {"eV": 2.17, "percent_on_the_guest": 0}}, "-3": {"nearest_atoms_Å": {"S": [2.7, 2.7, 2.7, 2.71, 2.71, 2.71]}, "guest_off_its_site_Å": 0.0, "largest_move_of_a_host_atom_Å": 0.18, "the_cell's_moment_μB": 0, "highest_filled_orbital": {"eV": 0.63, "percent_on_the_guest": 1}, "lowest_empty_orbital": {"eV": 1.78, "percent_on_the_guest": 0}}}}, "DD-RSH-CAM": {"moments_and_shares": "Hirshfeld's and Voronoi's, in our DFT code", "nearest_atoms_of_the_replaced_atom_Å": {"S": [2.54, 2.54, 2.54, 2.54, 2.54, 2.54]}, "by_charge": {"+1": {"nearest_atoms_Å": {"S": [2.68, 2.73, 2.86, 2.87, 2.92, 3.01, 3.28]}, "guest_off_its_site_Å": 2.43, "largest_move_of_a_host_atom_Å": 2.07, "the_cell's_moment_μB": 0, "highest_filled_orbital": {"eV": -0.19, "percent_on_the_guest": 0}, "lowest_empty_orbital": {"eV": 2.38, "percent_on_the_guest": 0}}, "-3": {"nearest_atoms_Å": {"S": [2.7, 2.7, 2.7, 2.7, 2.71, 2.71]}, "guest_off_its_site_Å": 0.0, "largest_move_of_a_host_atom_Å": 0.17, "the_cell's_moment_μB": 0, "highest_filled_orbital": {"eV": 0.61, "percent_on_the_guest": 1}, "lowest_empty_orbital": {"eV": 2.0, "percent_on_the_guest": 0}}}}}, "structure": {"host": {"relaxed_in": "r²SCAN+rVV10", "relaxed_by": "our DFT code", "cell": {"a": 3.63, "c": 5.88}, "sites": [["Hf", "1a", 0, 0, 0], ["S", "2d", "1/3", "2/3", 0.2446]], "starting_structure": "a calculated one from the Materials Project"}, "defect_in_r²SCAN+rVV10": {"supercell_vectors_Å": [[10.891, 0.0, 0.0], [5.446, 9.432, 0.0], [0.0, 0.0, 11.76]], "the_16_nearest_atoms_from_the_guest_by_charge_Å": {"+1": [["S", 0.23, -2.46, 1.07], ["S", 2.4, 0.9, 0.97], ["S", 0.12, 1.99, -2.06], ["S", -1.67, -1.11, -2.06], ["S", -0.72, 0.46, 2.79], ["S", 1.93, -1.12, -2.04], ["S", -2.98, 1.09, 0.7], ["Hf", 0.15, -0.09, -3.58], ["S", 0.12, 3.71, 1.19], ["Hf", -1.85, 2.91, 2.49], ["Hf", -3.35, -0.23, 2.67], ["S", -3.45, -2.28, 1.14], ["Hf", 2.26, 2.95, 2.25], ["Hf", -1.55, -3.27, 2.44], ["S", -1.48, -1.06, 4.05], ["S", -3.5, 2.02, -2.14]], "-2": [["S", 1.92, 1.11, -1.5], ["S", -1.94, 1.1, -1.5], ["S", -0.02, -2.23, -1.5], ["S", -0.01, 2.27, 1.47], ["S", 1.96, -1.14, 1.47], ["S", -2.04, -1.18, 1.45], ["Hf", 3.54, 0.01, -0.03], ["Hf", 1.77, 3.07, -0.03], ["Hf", -1.8, 3.08, -0.02], ["Hf", 1.77, -3.1, -0.02], ["Hf", -3.62, 0.01, -0.12], ["Hf", -1.8, -3.14, -0.12], ["S", 3.61, -2.1, -1.48], ["S", 3.63, 2.1, 1.42], ["S", -3.66, 2.07, 1.4], ["S", -0.05, -4.21, 1.4]], "-3": [["S", 1.94, 1.12, -1.5], ["S", -1.95, -1.12, 1.49], ["S", 1.95, -1.13, 1.49], ["S", 0.0, 2.25, 1.49], ["S", -1.95, 1.12, -1.49], ["S", -0.01, -2.26, -1.49], ["Hf", 1.77, 3.07, -0.01], ["Hf", 3.54, 0.0, 0.0], ["Hf", -1.77, -3.07, 0.01], ["Hf", 1.77, -3.07, 0.0], ["Hf", -1.78, 3.07, 0.0], ["Hf", -3.55, 0.0, 0.0], ["S", 3.64, 2.1, 1.45], ["S", 3.64, -2.1, -1.45], ["S", -0.01, 4.2, -1.45], ["S", -3.64, -2.1, -1.44]]}}}, "notes": {"on all the methods": ["Charges from +1 to −3 were calculated, in a supercell of 54 atoms whose images lie 10.9 Å apart. There, at one mean-value k-point, away from Γ, VASP relaxed 75 defect structures with PBEsol, and then, with r²SCAN+rVV10, the best at each charge that the defect held. A relaxation stops, often at its first step in the second functional, once it is predicted to gain under 4 meV more in the first or 8 meV in the second (16 after its first step), and that gain is counted. One that runs out of steps may have up to 50 meV left. The size correction (after Kumagai and Oba) uses a static permittivity of 5 to 36 by axis. Of the structures in PBEsol, 44 began from random distortions, at charges of +1, 0, −1, −2 and −3, and six of these came to no usable end. Where PBEsol left other forms near the best there, the lowest few were relaxed in r²SCAN+rVV10 too. Last, five in PBEsol began from the best structure of a nearby charge. That stage found no clearly lower state that is counted.", "At a charge of +1 it has moved so far that it is really an interstitial beside a vacancy.", "This Na has no valence electron left to give once the defect's charge is −3, so at +1 the further holes are on the host's atoms.", "Only the nearest neighbours are listed, so longer bonds may be left out.", "Every value leaves out spin–orbit coupling, which in r²SCAN+rVV10 hardly changes the host's gap.", "The host was relaxed with its symmetry kept. On a coarser k-mesh that both codes took, VASP's gap with the supercell's PAW files differs from our DFT code's in HSE06 by −0.019 eV (−1.0%), and in DD-RSH-CAM by −0.070 eV (−3.4%). The conduction-band bottom is set by our DFT code's gap, so depths below it from VASP's cells would change by as much against VASP's own.", "DD-RSH-CAM's share of exact exchange comes from the electronic permittivity in r²SCAN, and wasn't made self-consistent. Fitted to the screening in the random-phase approximation on r²SCAN's bands, its inverse range is 1.31 Å⁻¹.", "The search can still miss a lower structure. In 91 settled defects of a random sample, twelve further random starting structures at each charge that they held lowered the least energy at some Fermi level by over 0.1 eV in 11, in r²SCAN's first supercell. The median of those falls was 0.4 eV (17% of the gap), and the largest 1.9 eV. Counting unstable charges too, 27 of 424 states fell by over 0.1 eV. This record's values include no such further random structures.", "To scale any error here, 0.1 eV is 5.4% of this crystal's gap in HSE06. The tests and other runs of ours that the methods' notes cite mostly used earlier builds of the programs."], "on r²SCAN+rVV10": ["Aligned by the mean electrostatic potential, HSE06's valence-band top lies 0.30 eV below r²SCAN+rVV10's, and its conduction-band bottom 0.20 eV above r²SCAN+rVV10's, whose gap is 1.35 eV with the supercell's settings. Unless it is said below, a deep level stays put while those edges move, so its depth changes by that edge's shift.", "With r²SCAN+rVV10, VASP also relaxed the states that are stable or nearly so in a larger supercell, of 108 atoms whose images lie 13.9 Å apart, and corrected them likewise. That changed their energies by +0.48 eV at +1, +0.13 eV at −1, −0.30 eV at −2 with the hole trapped, −0.30 eV at −2 with the hole trapped in another way and −0.65 eV at −3. In that cell they and the perfect crystal were last relaxed with four k-points in place of one, which by itself changed their energies by up to 0.01 eV, except that a state with a trapped or a widely spread carrier kept one, and takes that change from a state without it. The results include those changes, while the structures and the relaxation that follows a capture are the first cell's. Any other charge takes the change of the nearest one that was repeated without a trapped carrier. Counting from the valence-band top, the first cell alone gave (+1/−1) unsettled at 0.65 eV; (−1/−2) unsettled at 0.65 eV; (−2/−3) at 0.88 eV. A still larger cell might move (−2/−3) and the formation energy by up to as much again, either way.", "The level (+1/−2) is where those two charges cross, but the charge 0 may be stable between them, since its hole might trap itself in so polar a crystal, and no distortion that would trap it was calculated. The charge of +1 may not be stable at all, since the state at a charge of 0 may lie lower. At the level (−2/−3) the hole is localised on a single S (one with 2 Hf and 1 Na neighbours). Its energy is taken from the orbital that it empties, in the distorted cell with that orbital filled, since r²SCAN would spread it out, and moves with the valence-band top from r²SCAN to HSE06.", "At a charge of −3, it has 6 S at 2.70 Å, where Hf had 6 S at 2.54 Å. At a charge of +1, it has 7 S at 2.69 to 3.25 Å, where Hf had 6 S at 2.54 Å (of which 2 S are now 4.44 to 4.70 Å away), and lies 2.4 Å off the site, and one S atom has moved 2.1 Å towards the defect's site, and two S have formed a bond of 2.10 Å. At a charge of −2 the defect has the localised hole. 33% of its orbital is on one S, with 17% in all on two more S nearby. The first S's 2 bonds to Hf, of 2.46 Å, lengthen by 0.06 Å, and its bond to Na, of 2.70 Å, lengthens by 0.07 Å.", "At a charge of −1 it or the atoms near it can rearrange, but the best such structure that was found misses being stable by 0.17 eV where it comes nearest: it has 5 S at 2.65 to 3.14 Å, where Hf had 6 S at 2.54 Å (of which 2 S are now 4.09 to 4.14 Å away), and lies 1.9 Å off the site, and one S atom has moved 0.9 Å away from the defect's site, and two S have formed a bond of 2.11 Å.", "The following capture's numbers are only for information, and aren't settled, since the carrier is loosely trapped, and in an earlier test in GaN such a one's emission came out 0.8 eV too low, or 23% of its gap. At a charge of −2 the defect can capture an electron from the conduction-band bottom, which frees 1.32 eV. The atoms then move, by 2.5 amu^½ Å in mass-weighted distance, and give 0.37 eV to phonons, so the emission peaks at 0.95 eV. Of that relaxation, 0.23 eV is the correction for the cell's size, mostly for the ions' polarisation beyond it. The motion and its forces are only those within the cell. By the forces that set off that motion, the phonons' mean energy is 28 meV, and so the Huang–Rhys factor is 13. That makes the band 0.24 eV wide at half its height in the cold, and 0.34 eV at 300 K. The two states' parabolas cross 0.60 eV up, which is the classical barrier to capture without light. Any error in HSE06's gap passes into these energies.", "These further numbers aren't settled. A state at a charge of 0 isn't counted, since this method can't put a further, loosely held hole on the same footing as the trapped first one. If it is counted, then by r²SCAN+rVV10's own states, at +1, 0, −1, −2 and −3, without the trapped one, the metastable (0/−1) lies 0.03 eV above the valence-band top, and (+1/−3) lies 0.42 eV above the valence-band top. A carrier in a wide orbital is counted from its band edge there, and moves with it from r²SCAN to HSE06. The energy of so spread a hole depends on the cell. At its one k-point, the perfect crystal's highest filled level lies 0.20 eV below the valence-band top.", "With the Fermi level less than 0.16 eV below the conduction-band bottom its energy is below zero, so it would form until it had pushed the Fermi level back.", "In GaN, two holes that spread as far over their neighbours as this one still came out about 0.2 eV too deep, or 6% of its gap, in the larger supercell.", "The chemical potentials rest on energies at 0 K in r²SCAN+rVV10, by our DFT code, of the elements, the host and any competing phases, each relaxed within its symmetry and searched for lower magnetic states in small cells. Those phases were picked from lists of known and predicted crystals by earlier calculations and learned potentials' estimates, so one may have been missed. Unmeasured cells that seem to be only the host with a little of the guest weren't counted.", "The potentials depend on a compound of which our lists have no measured structure. If it isn't really so stable, the defect would usually cost less."], "on HSE06": ["Our DFT code then relaxed the perfect cell and six of the defect's structures in HSE06, on the same lattice but without dispersion forces. The perfect cell's atoms moved by up to 0.01 Å, which gained 0.01 eV, and the defect's structures were given the same moves beforehand. The valence-band top and the gap of 1.86 eV are HSE06's by our DFT code for the crystal's own cell, whose atoms were relaxed likewise, but on a k-mesh and with its symmetry kept. That widened the gap by 0.01 eV.", "At each structure's end our DFT code searched for a lower electronic state, with the net spin free. The atoms were held in that search, so it can miss a state that is lower only once they have moved. For the states that count it found none more than 0.03 eV lower.", "With r²SCAN+rVV10, VASP also relaxed the states that are stable or nearly so in a larger supercell, of 108 atoms whose images lie 13.9 Å apart, and corrected them likewise. That changed their energies by +0.48 eV at +1, +0.13 eV at −1, −0.30 eV at −2 and −0.65 eV at −3. In that cell they and the perfect crystal were last relaxed with four k-points in place of one, which by itself changed their energies by up to 0.01 eV, except that a state with a trapped or a widely spread carrier kept one, and takes that change from a state without it. HSE06 wasn't run in that cell, and its energies at those charges are given the same changes. A still larger cell might move a level by up to as much again, either way. Any other charge takes the change of the nearest one that was repeated without a trapped carrier. Where its own hole is spread and not trapped, that state takes the change of the one without it.", "As the Fermi level rises through the gap, the defect's charge goes from +1 to −3. (+1/−3) lies 0.55 eV above the valence-band top and 1.31 eV below the conduction-band bottom. It takes more than one electron at once (negative U), and there the charge 0 lies 0.31 eV higher, −1 lies 0.06 eV higher and −2 lies 0.12 eV higher.", "Counting from the valence-band top, the study from r²SCAN+rVV10's energies, in HSE06's gap of 1.85 eV on r²SCAN's structure, has (+1/−2) unsettled at 0.39 eV; (−2/−3) at 0.53 eV. That study's energy at a charge of −2 isn't plain r²SCAN's, whose self-interaction tends to spread a carrier. The trapped hole's energy is taken from its orbital, as calculated in the same structure without that carrier.", "At a charge of −3, it has 6 S at 2.70 Å, where Hf had 6 S at 2.55 Å. At a charge of +1, it has 7 S at 2.69 to 3.27 Å, where Hf had 6 S at 2.55 Å (of which 2 S are now 4.44 to 4.69 Å away), and lies 2.4 Å off the site, and one S atom has moved 2.1 Å towards the defect's site, and two S have formed a bond of 2.09 Å.", "At a charge of −1 it can rearrange, but the best such structure that was found misses being stable by 0.06 eV where it comes nearest: it has 5 S at 2.64 to 3.16 Å, where Hf had 6 S at 2.55 Å (of which 2 S are now 4.08 to 4.12 Å away), and lies 1.9 Å off the site, and one S atom has moved 0.9 Å away from the defect's site, and two S have formed a bond of 2.09 Å.", "The defect's own relaxation in HSE06 gained 0.03 eV at +1, 0.11 eV at 0, 0.02 eV at −1, 0.02 eV at −2 and 0.02 eV at −3. With self-interaction taken out, the study in r²SCAN traps a hole 0.53 eV from the valence-band top, at a charge of −2. Methods can differ by half an eV or more on such a carrier, even on one structure.", "The following capture's numbers are only for information, and aren't settled, since one of its two states isn't counted as stable. At a charge of +1 the defect can capture an electron from the conduction-band bottom, which frees 1.00 eV. Its luminescence isn't settled, since with the atoms held the charge of 0 didn't stay on the defect, so these numbers are only for information. Of that relaxation, 0.10 eV is the correction for the cell's size, mostly for the ions' polarisation beyond it. The motion and its forces are only those within the cell. An atom moves by 1.5 Å or more, even to the nearest copy of the final structure. Any error in HSE06's gap passes into these energies. So this capture's relaxation probably includes a step from one well to another, which one pair of parabolas doesn't describe, and no phonon energy, Huang–Rhys factor, barrier or width is given. This capture is at the level (+1/0), 0.86 eV above the valence-band top and 1.00 eV below the conduction-band bottom. That isn't among the levels above, since the state at a charge of 0 misses being stable by 0.31 eV where it comes nearest. In that state, with one unpaired electron and 61% of the atoms' spin on one S, it has 6 S at 2.69 to 3.16 Å, where Hf had 6 S at 2.55 Å (of which 3 S are now 3.48 to 4.39 Å away), and lies 2.2 Å off the site, and 2 S atoms have moved 0.7 to 0.9 Å away from the defect's site, and two S have formed a bond of 2.09 Å."], "on DD-RSH-CAM": ["Our DFT code then relaxed the perfect cell and six of the defect's structures in DD-RSH-CAM, on the same lattice but without dispersion forces. The perfect cell's atoms moved by up to 0.01 Å, which gained 0.02 eV, and the defect's structures were given the same moves beforehand. The valence-band top and the gap of 2.07 eV are DD-RSH-CAM's by our DFT code for the crystal's own cell, whose atoms were relaxed likewise, but on a k-mesh and with its symmetry kept. That hardly changed the gap. DD-RSH-CAM's share of exact exchange falls from 100% at short range to 13% at long range, which is the inverse of the crystal's electronic permittivity, and is half way between at 0.4 Å. Where a band edge is made of d levels whose shell isn't full, DD-RSH-CAM's gap can be far too wide: by 1 to 3 eV in the monoxides from MnO to NiO (Liu et al., 2020, J. Phys.: Condens. Matter 32, 015502). In our tests it is 0.7 eV too wide in TiO₂, whose shell is empty, and in LiCoO₂, whose cobalt has no moment, it is 6.5 eV where HSE06 gives 4.2.", "At each structure's end our DFT code searched for a lower electronic state, with the net spin free. The atoms were held in that search, so it can miss a state that is lower only once they have moved. For the states that count it found none more than 0.03 eV lower.", "With r²SCAN+rVV10, VASP also relaxed the states that are stable or nearly so in a larger supercell, of 108 atoms whose images lie 13.9 Å apart, and corrected them likewise. That changed their energies by +0.48 eV at +1, +0.13 eV at −1, −0.30 eV at −2 and −0.65 eV at −3. In that cell they and the perfect crystal were last relaxed with four k-points in place of one, which by itself changed their energies by up to 0.01 eV, except that a state with a trapped or a widely spread carrier kept one, and takes that change from a state without it. DD-RSH-CAM wasn't run in that cell, and its energies at those charges are given the same changes. A still larger cell might move a level by up to as much again, either way. Any other charge takes the change of the nearest one that was repeated without a trapped carrier. Where its own hole is spread and not trapped, that state takes the change of the one without it.", "As the Fermi level rises through the gap, the defect's charge goes from +1 to −3. (+1/−3) lies 0.68 eV above the valence-band top and 1.38 eV below the conduction-band bottom. It takes more than one electron at once (negative U), and there the charge 0 lies 0.31 eV higher, −1 lies 0.08 eV higher and −2 lies 0.12 eV higher.", "Counting from the valence-band top, the study from r²SCAN+rVV10's energies, in HSE06's gap of 1.9 eV, has (+1/−2) unsettled at 0.39 eV; (−2/−3) at 0.53 eV. That puts (−2/−3) 1.32 eV below HSE06's conduction-band bottom. That study's energy at a charge of −2 isn't plain r²SCAN's, whose self-interaction tends to spread a carrier. The trapped hole's energy is taken from its orbital, as calculated in the same structure without that carrier.", "At a charge of −3, it has 6 S at 2.70 Å, where Hf had 6 S at 2.55 Å. At a charge of +1, it has 6 S at 2.68 to 3.01 Å, where Hf had 6 S at 2.55 Å (of which 3 S are now 3.28 to 4.69 Å away), and lies 2.4 Å off the site, and one S atom has moved 2.1 Å towards the defect's site, and two S have formed a bond of 2.08 Å.", "At a charge of −1 it can rearrange, but the best such structure that was found misses being stable by 0.08 eV where it comes nearest: it has 5 S at 2.64 to 3.16 Å, where Hf had 6 S at 2.55 Å (of which 2 S are now 4.08 to 4.13 Å away), and lies 1.9 Å off the site, and one S atom has moved 0.9 Å away from the defect's site, and two S have formed a bond of 2.09 Å.", "The defect's own relaxation in DD-RSH-CAM gained 0.02 eV at +1, 0.11 eV at 0, 0.02 eV at −1, 0.02 eV at −2 and 0.01 eV at −3. With self-interaction taken out, the study in r²SCAN traps a hole 0.53 eV from the valence-band top, at a charge of −2. Methods can differ by half an eV or more on such a carrier, even on one structure.", "The following capture's numbers are only for information, and aren't settled, since one of its two states isn't counted as stable. At a charge of +1 the defect can capture an electron from the conduction-band bottom, which frees 1.07 eV. Its luminescence isn't settled, since with the atoms held the charge of 0 didn't stay on the defect, so these numbers are only for information. Of that relaxation, 0.10 eV is the correction for the cell's size, mostly for the ions' polarisation beyond it. The motion and its forces are only those within the cell. An atom moves by 1.5 Å or more, even to the nearest copy of the final structure. Any error in DD-RSH-CAM's gap passes into these energies. So this capture's relaxation probably includes a step from one well to another, which one pair of parabolas doesn't describe, and no phonon energy, Huang–Rhys factor, barrier or width is given. This capture is at the level (+1/0), 0.99 eV above the valence-band top and 1.07 eV below the conduction-band bottom. That isn't among the levels above, since the state at a charge of 0 misses being stable by 0.31 eV where it comes nearest. In that state, with one unpaired electron and 61% of the atoms' spin on one S, it has 6 S at 2.70 to 3.16 Å, where Hf had 6 S at 2.55 Å (of which 3 S are now 3.46 to 4.40 Å away), and lies 2.2 Å off the site, and 2 S atoms have moved 0.7 to 0.9 Å away from the defect's site, and two S have formed a bond of 2.08 Å."]}, "run_times": ["HSE06 single point, with a search for lower states, in our DFT code, 2 runs (54 atoms): 419 to 829 s each on 8 vCPUs (Intel Xeon).", "HSE06 relaxation, with a search for lower states, in our DFT code, 7 runs (54 atoms): 124 to 3,316 s each on 8 vCPUs (AMD EPYC, Intel Xeon).", "HSE06 band edges of the host in our DFT code (3 atoms): 7 s on 16 vCPUs (AMD EPYC).", "HSE06 relaxation of the host's own cell in our DFT code (3 atoms): 13 s on 8 vCPUs (Intel Xeon).", "HSE06 band edges of the host in our DFT code (3 atoms): 11 s on 8 vCPUs (AMD EPYC).", "DD-RSH-CAM single point, with a search for lower states, in our DFT code, 2 runs (54 atoms): 431 to 2,246 s each on 8 vCPUs (Intel Xeon).", "DD-RSH-CAM relaxation, with a search for lower states, in our DFT code, 7 runs (54 atoms): 408 to 3,167 s each on 8 vCPUs (AMD EPYC, Intel Xeon).", "DD-RSH-CAM band edges of the host in our DFT code (3 atoms): 7 s on 16 vCPUs (AMD EPYC).", "DD-RSH-CAM relaxation of the host's own cell in our DFT code (3 atoms): 11 s on 8 vCPUs (AMD EPYC).", "DD-RSH-CAM band edges of the host in our DFT code (3 atoms): 16 s on 8 vCPUs (Intel Xeon).", "HSE06 single point of a reference in our DFT code, 2 runs (1 to 2 atoms): 14 to 21 s each on 8 vCPUs (AMD EPYC).", "r²SCAN+rVV10 single point, with a search for lower states, in our DFT code, 4 runs (54 atoms): 39 to 89 s each on 8 vCPUs (AMD EPYC, Intel Xeon).", "r²SCAN+rVV10 single point of a reference in our DFT code, 2 runs (1 to 2 atoms): 8 to 22 s each on 8 vCPUs (Intel Xeon)."]}